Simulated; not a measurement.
{"formula": "RbPbMn2I8", "space_group": "P-3", "property": "Bader charges", "method": {"name": "r²SCAN+U+rVV10 (U = 1.7 eV on Mn), with Bader's analysis of the density", "program": "our DFT code", "known_error": "In our tests on over 100 crystals, our DFT code's and VASP's mean charges of an element differed by 0.01 e in the median, and by about 0.3 e at most, in perchlorates, where our DFT code's match a calculation with all the electrons."}, "notes": ["A Bader charge is not an oxidation state: in a salt it's usually smaller, and in an alloy it also counts how the atoms share the space.", "Our own script averages the atoms' charges, and gives any maximum of the density on a bond between two like atoms of a non-metal or metalloid to those atoms.", "Electrons between the atoms, as in an electride, count as an atom's unless the density has a maximum there.", "The values leave out spin–orbit coupling.", "The remaining notes are on the crystal's structure and ground state.", "r²SCAN+U+rVV10 can choose the wrong magnetic order, or give one to a crystal that really has none."], "caution": "The crystal's structure or ground state is in some doubt; see the notes after the results.", "values": {"mean_charges_e": {"Rb": 0.89, "Pb": 1.01, "Mn": 1.15, "I": -0.53}, "mean_basin_volumes_Å3": {"Rb": 35.0, "Pb": 25.4, "Mn": 16.3, "I": 50.8}}, "structure": {"cell": {"a": 7.427, "c": 10.471}, "sites": [["Rb", "1a", 0, 0, 0], ["Pb", "1b", 0, 0, 0.5], ["Mn", "2d", "1/3", "2/3", 0.2482], ["I", "2d", "1/3", "2/3", -0.0061], ["I", "6g", 0.0238, 0.3466, 0.6827]], "relaxed_in": "r²SCAN+U+rVV10 (U = 1.7 eV on Mn)", "starting_structure": "a calculated one from the Alexandria database"}, "ground_state": {"method": "r²SCAN+U+rVV10", "program": "our DFT code", "energy_above_hull_meV_per_atom": 106, "magnetic_order": "ferromagnetic"}, "notes_on_the_results": {"notes": ["The remaining notes are on the crystal's structure and ground state.", "The crystal comes out as a metal with its U, which suits insulators: a U favours moments, and an order of charges or orbitals that would open a gap can be missed."]}, "run_times": {"this_property": ["Our DFT code, r²SCAN+U+rVV10 single point with Bader charges (12 atoms, 192 k-points, spin-polarised): 68 s on 16 vCPUs (Intel Xeon)."]}}